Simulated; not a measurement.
{"material": "amorphous SiO₂/largely crystalline HfO₂ with an oxide layer of 75% Lu and 25% W", "family": "dipole layers between amorphous silica and largely crystalline hafnia", "design": {"dopant": "W", "codopant": "Lu", "share": 75}, "added_cations_1e14_per_cm2": {"Lu": 5.44, "W": 1.81}, "method": "Learned potentials made this structure. NEP89 quenched the two films, and PET-MAD relaxed them, and then, with every mass set to 25 u, melted the middle of the stack at 5000 K, held it at 3200 K for 4.5 ps, cooled it to 1400 K in 9 ps and then to 100 K, and relaxed it. r²SCAN at 500 eV (PAW, Γ point, dipole correction) then relaxed it for up to 12 steps, towards 0.12 eV/Å. Atoms tagged 0 stayed where the potentials put them, and those tagged 2 moved as one body. The undoped stacks' and crystalline oxides' values were calculated beforehand in the DFT code, with the same PAW files. A threshold shift is the vacuum step of a blank, which is the same stack with a layer of HfO₂, less this stack's.", "check_against_measurements": "This method missed its check: for six elements, differences between mean shifts were 0.32 V off, where 0.25 was allowed and predicting no change gives 0.44. That supports a large change's direction, and not its size. The other quantities are unchecked. No measured shift was compared for Lu. No measured shift was compared for W.", "limits": "There is no silicon channel, gate metal or fixed charge, and the layer was put at the interface by hand. The potentials have no explicit long-range electrostatics. PET-MAD's energies favour large dipoles more than r²SCAN's do, so it probably exaggerates differences between layers. The slab's free faces can set its gap. The melt's height is fixed by an assumed volume for each oxide, which the added thickness mostly repeats.", "note": "This is one small glass. Its step scatters from glass to glass by 0.6 to 1.2 V, depending on the layer, so only the mean of many is a prediction. A state's shares are as the DFT code divides it among the atoms, and another division would give other shares.", "zero_of_the_shifts": "The blank only adds HfO₂ to HfO₂, which should shift nothing, yet its vacuum step lies 0.26 ± 0.05 V from that of the stack with no layer, for an unknown cause. So the zero of these shifts is unsure by about that much, and those from the blank were mostly more negative than the measured ones. This layer's mean shift is negative from the blank and positive from the stack with no layer, so the calculation doesn't show which way it moves a threshold.", "threshold_shift_of_all_cells_V": {"mean": -0.104, "standard_error": 0.07, "cells": 127, "mean_from_the_stack_with_no_layer": 0.164}, "r2SCAN": {"vacuum_step_hafnia_less_silica_eV": -2.897, "slab_gap_eV": 2.329, "highest_filled_state_shares": {"O": 0.95, "Si": 0.05, "Hf": 0.0, "Lu": 0.0, "W": 0.0}, "lowest_empty_state_shares": {"O": 0.4, "Si": 0.02, "Hf": 0.01, "Lu": 0.01, "W": 0.55}, "threshold_shift_V": 1.795, "largest_force_left_eV_per_angstrom": 0.069, "dopants": {"Lu": {"effective_coordination_number": 4.8, "oxygen_bond_angstrom": 2.177, "share_of_its_oxygens_on_Si": 0.53, "share_of_its_oxygens_on_Hf": 0.37}, "W": {"effective_coordination_number": 4.23, "oxygen_bond_angstrom": 1.806, "share_of_its_oxygens_on_Si": 0.25, "share_of_its_oxygens_on_Hf": 0.38}}, "Si_O_Si_bridges": 42, "oxygens_on_one_Si": 13, "O_O_bonds": 0}, "structure_from_the_learned_potentials": {"cell_angstrom": [10.5, 10.5, 29.0], "elements": "O Si O Si O O Si Si O Si O Si O O O O Si O O O O Si Si O O O Si O O O O O Si O O O O Si O O O O Si O O Si Si Si O O O Si O O Si O O O O O O Si Si O O O O O Si Si Si Si O O O O O Hf O Hf O Hf O O O O Hf O O O Hf O O O Hf Hf O O O O O Hf O O O Hf O O O O O Hf Hf Hf Hf Hf Hf O O Hf O O O O Hf Hf O Hf O O Hf O Hf O O O O Hf Hf Hf O O O O O Lu Lu O O W Lu O O O O O O Lu O Lu O O W O O O Lu", "tags": "11000111100000111010100001100110101010001001010000001100100111111111110012121112111122121221121111122122122212211212212221221212222211112212121111111111111111111111111", "positions_angstrom": [[0.971, 6.646, 12.164], [6.363, 8.96, 13.432], [5.775, 4.204, 5.321], [0.482, 7.724, 5.964], [7.397, 4.171, 7.331], [3.001, 3.517, 9.63], [5.839, 0.235, 10.768], [2.312, 7.553, 12.266], [6.806, 3.786, 11.784], [7.151, 4.893, 5.884], [1.87, 5.605, 8.199], [2.647, 4.184, 8.21], [4.549, 8.046, 6.222], [10.038, 4.964, 7.196], [6.906, 2.704, 9.372], [7.695, 5.289, 9.615], [6.534, 6.4, 9.513], [0.224, 9.252, 5.42], [7.46, 7.745, 9.618], [6.677, 8.81, 7.335], [4.883, 1.664, 10.684], [1.114, 0.074, 5.872], [10.056, 5.0, 5.564], [2.691, 8.866, 8.125], [0.391, 0.531, 7.241], [3.086, 6.593, 13.453], [3.783, 2.796, 10.842], [0.072, 7.45, 7.54], [1.223, 1.496, 5.091], [10.225, 5.701, 9.714], [0.266, 0.854, 12.035], [8.544, 4.627, 5.06], [3.019, 9.209, 9.751], [0.797, 4.043, 5.084], [2.528, 2.074, 11.604], [3.434, 2.932, 5.375], [6.826, 10.246, 9.528], [5.918, 7.465, 6.853], [4.088, 4.281, 7.474], [10.306, 6.548, 5.082], [1.927, 8.906, 13.091], [8.363, 1.619, 7.426], [0.286, 5.98, 8.22], [9.045, 3.375, 10.74], [2.669, 10.062, 5.926], [7.169, 8.469, 16.025], [9.507, 0.617, 8.048], [7.537, 9.067, 8.681], [5.611, 6.534, 8.145], [2.092, 7.518, 5.912], [8.942, 9.605, 8.153], [4.738, 3.371, 6.278], [7.239, 1.216, 11.421], [9.978, 0.976, 9.567], [7.131, 2.637, 7.815], [1.788, 3.089, 7.338], [8.91, 5.697, 12.02], [5.706, 2.26, 7.048], [6.842, 6.506, 5.916], [5.896, 8.767, 16.999], [4.456, 9.831, 10.055], [7.543, 2.661, 10.854], [5.614, 4.854, 11.912], [5.575, 6.033, 10.778], [4.226, 4.018, 11.825], [2.871, 7.891, 10.778], [7.463, 7.846, 12.946], [1.768, 10.211, 10.133], [0.235, 10.467, 10.596], [8.992, 5.004, 10.546], [1.808, 2.898, 5.7], [3.081, 8.616, 6.56], [0.116, 1.685, 14.599], [1.944, 9.15, 23.936], [5.388, 2.824, 19.751], [5.444, 9.148, 23.932], [1.212, 3.568, 13.331], [10.449, 6.809, 19.819], [1.667, 5.466, 16.215], [3.695, 2.751, 23.498], [7.157, 9.548, 14.79], [3.588, 1.845, 19.674], [5.373, 0.378, 20.291], [8.712, 4.555, 15.814], [3.697, 4.22, 22.107], [7.196, 4.219, 22.116], [5.38, 4.23, 17.969], [1.953, 6.707, 23.881], [5.674, 8.008, 19.795], [0.194, 4.223, 22.12], [7.194, 2.746, 23.503], [8.929, 5.575, 20.348], [7.164, 0.094, 18.488], [8.944, 6.706, 23.888], [3.871, 6.833, 19.84], [0.194, 1.78, 19.906], [1.97, 0.414, 20.21], [0.25, 0.464, 18.333], [1.889, 5.939, 20.038], [1.948, 3.899, 23.928], [7.198, 1.494, 21.916], [5.268, 9.631, 18.672], [3.702, 6.748, 21.922], [0.186, 1.497, 21.922], [3.518, 3.191, 17.99], [5.447, 5.338, 22.404], [0.192, 9.469, 22.122], [7.197, 6.747, 21.925], [8.616, 8.428, 16.845], [3.693, 9.468, 22.115], [8.942, 3.898, 23.936], [8.685, 4.192, 17.69], [2.035, 4.59, 18.068], [3.696, 8.0, 23.509], [1.996, 9.734, 18.068], [0.194, 8.002, 23.516], [8.944, 5.338, 22.412], [1.724, 0.525, 16.359], [5.445, 1.454, 23.868], [7.194, 7.999, 23.512], [3.693, 1.494, 21.916], [7.056, 2.938, 17.857], [7.196, 9.466, 22.118], [5.446, 6.704, 23.882], [9.014, 9.718, 18.472], [0.193, 2.75, 23.506], [3.743, 0.441, 18.17], [5.445, 0.082, 22.399], [0.196, 6.749, 21.93], [8.942, 9.15, 23.94], [1.943, 0.086, 22.405], [5.442, 3.896, 23.929], [7.192, 6.652, 19.844], [3.368, 8.54, 18.943], [7.188, 5.516, 18.198], [10.405, 5.616, 18.171], [1.942, 1.458, 23.873], [8.942, 0.086, 22.406], [7.146, 1.772, 19.668], [1.947, 5.339, 22.406], [8.682, 8.052, 19.634], [8.94, 1.456, 23.879], [9.013, 2.82, 19.465], [5.441, 5.522, 20.271], [5.894, 5.462, 13.381], [3.035, 9.491, 14.678], [4.818, 6.351, 14.902], [9.02, 0.33, 20.272], [4.907, 8.504, 14.164], [0.131, 1.404, 16.355], [7.989, 5.721, 14.155], [9.952, 9.14, 10.948], [0.434, 8.375, 18.536], [5.148, 4.694, 16.146], [3.736, 5.709, 18.222], [2.674, 1.026, 14.01], [5.844, 9.888, 12.218], [0.236, 7.174, 16.511], [10.026, 6.8, 14.492], [9.566, 7.724, 12.358], [6.879, 6.961, 15.479], [1.998, 8.528, 16.36], [1.446, 1.83, 13.016], [0.193, 3.004, 17.239], [1.724, 3.063, 19.671], [9.104, 0.548, 16.572], [1.258, 5.533, 14.002]]}, "structure_after_r2SCAN": {"cell_angstrom": [10.5, 10.5, 29.0], "elements": "O Si O Si O O Si Si O Si O Si O O O O Si O O O O Si Si O O O Si O O O O O Si O O O O Si O O O O Si O O Si Si Si O O O Si O O Si O O O O O O Si Si O O O O O Si Si Si Si O O O O O Hf O Hf O Hf O O O O Hf O O O Hf O O O Hf Hf O O O O O Hf O O O Hf O O O O O Hf Hf Hf Hf Hf Hf O O Hf O O O O Hf Hf O Hf O O Hf O Hf O O O O Hf Hf Hf O O O O O Lu Lu O O W Lu O O O O O O Lu O Lu O O W O O O Lu", "tags": "11000111100000111010100001100110101010001001010000001100100111111111110012121112111122121221121111122122122212211212212221221212222211112212121111111111111111111111111", "positions_angstrom": [[0.594, 7.169, 12.034], [5.952, 9.162, 13.255], [5.775, 4.204, 5.321], [0.482, 7.724, 5.964], [7.397, 4.171, 7.331], [2.867, 3.544, 9.652], [5.724, 0.348, 10.624], [2.033, 7.897, 12.179], [6.725, 3.834, 11.786], [7.151, 4.893, 5.884], [1.87, 5.605, 8.199], [2.647, 4.184, 8.21], [4.549, 8.046, 6.222], [10.038, 4.964, 7.196], [6.94, 2.745, 9.371], [7.691, 5.301, 9.614], [6.525, 6.396, 9.498], [0.224, 9.252, 5.42], [7.479, 7.752, 9.666], [6.677, 8.81, 7.335], [4.841, 1.79, 10.496], [1.114, 0.074, 5.872], [10.056, 5.0, 5.564], [2.691, 8.866, 8.125], [0.391, 0.531, 7.241], [2.634, 6.812, 13.332], [3.695, 2.822, 10.812], [0.072, 7.45, 7.54], [1.223, 1.496, 5.091], [10.21, 5.695, 9.722], [0.163, 1.111, 11.991], [8.544, 4.627, 5.06], [2.946, 9.351, 9.684], [0.797, 4.043, 5.084], [2.539, 2.045, 11.66], [3.434, 2.932, 5.375], [6.809, 10.241, 9.52], [5.918, 7.465, 6.853], [4.088, 4.281, 7.474], [10.306, 6.548, 5.082], [1.818, 9.3, 12.961], [8.363, 1.619, 7.426], [0.286, 5.98, 8.22], [9.006, 3.41, 10.839], [2.669, 10.062, 5.926], [6.598, 8.83, 15.84], [9.507, 0.617, 8.048], [7.537, 9.067, 8.681], [5.611, 6.534, 8.145], [2.092, 7.518, 5.912], [8.942, 9.605, 8.153], [4.738, 3.371, 6.278], [7.146, 1.247, 11.404], [9.948, 1.151, 9.509], [7.131, 2.637, 7.815], [1.788, 3.089, 7.338], [8.831, 5.766, 12.024], [5.706, 2.26, 7.048], [6.842, 6.506, 5.916], [5.293, 9.242, 16.752], [4.389, 9.985, 9.849], [7.497, 2.697, 10.881], [5.504, 4.868, 11.851], [5.52, 6.037, 10.716], [4.133, 4.037, 11.791], [2.779, 8.087, 10.76], [7.015, 8.019, 12.776], [1.707, 10.371, 10.078], [0.2, 10.695, 10.574], [8.973, 5.02, 10.565], [1.808, 2.898, 5.7], [3.081, 8.616, 6.56], [-0.276, 2.465, 14.378], [1.216, 9.795, 23.655], [4.674, 3.404, 19.544], [4.717, 9.792, 23.651], [1.197, 3.974, 12.938], [9.744, 7.443, 19.541], [1.014, 5.957, 15.983], [2.967, 3.395, 23.217], [6.698, 9.841, 14.566], [2.887, 2.432, 19.414], [4.688, 0.954, 20.011], [8.189, 4.872, 15.708], [2.97, 4.865, 21.826], [6.469, 4.863, 21.835], [4.691, 4.804, 17.843], [1.225, 7.352, 23.6], [4.966, 8.62, 19.528], [-0.534, 4.868, 21.839], [6.466, 3.39, 23.222], [8.211, 6.194, 20.06], [6.474, 0.692, 18.178], [8.216, 7.351, 23.607], [3.156, 7.444, 19.554], [-0.506, 2.421, 19.61], [1.266, 1.003, 19.929], [-0.503, 1.055, 18.111], [1.184, 6.553, 19.794], [1.22, 4.543, 23.647], [6.471, 2.138, 21.636], [4.594, 10.218, 18.372], [2.975, 7.393, 21.641], [-0.541, 2.142, 21.641], [2.806, 3.768, 17.797], [4.719, 5.982, 22.123], [-0.536, 10.113, 21.841], [6.47, 7.391, 21.644], [8.024, 8.916, 16.672], [2.965, 10.113, 21.834], [8.215, 4.542, 23.655], [8.018, 4.794, 17.605], [1.335, 5.153, 17.846], [2.968, 8.644, 23.228], [1.296, 10.36, 17.861], [-0.534, 8.646, 23.235], [8.217, 5.983, 22.131], [1.01, 1.165, 16.238], [4.718, 2.099, 23.587], [6.467, 8.643, 23.231], [2.966, 2.138, 21.635], [6.386, 3.535, 17.716], [6.469, 10.11, 21.837], [4.718, 7.349, 23.601], [8.32, 10.323, 18.183], [-0.535, 3.395, 23.225], [3.083, 1.028, 17.889], [4.718, 0.727, 22.118], [-0.531, 7.394, 21.649], [8.215, 9.794, 23.659], [1.215, 0.73, 22.124], [4.714, 4.541, 23.648], [6.49, 7.297, 19.564], [2.686, 9.162, 18.707], [6.483, 6.123, 17.953], [9.73, 6.243, 17.916], [1.215, 2.103, 23.592], [8.215, 0.73, 22.125], [6.453, 2.337, 19.419], [1.22, 5.984, 22.125], [7.988, 8.683, 19.394], [8.213, 2.1, 23.598], [8.305, 3.464, 19.316], [4.737, 6.136, 19.996], [5.64, 5.562, 13.298], [2.784, 9.875, 14.607], [4.393, 6.558, 14.613], [8.266, 0.966, 20.005], [4.509, 8.705, 13.977], [-0.514, 2.082, 16.109], [7.629, 6.058, 14.055], [9.821, 9.429, 10.89], [-0.227, 8.983, 18.296], [4.48, 5.036, 15.989], [3.041, 6.301, 17.96], [2.31, 1.444, 14.169], [5.471, 10.114, 12.084], [-0.289, 7.745, 16.231], [9.511, 7.261, 14.281], [9.063, 7.965, 12.022], [6.399, 7.291, 15.354], [1.436, 9.127, 16.163], [1.274, 2.194, 12.939], [-0.406, 3.572, 17.227], [1.063, 3.664, 19.534], [8.491, 1.148, 16.217], [0.706, 5.87, 13.734]]}, "run_times": ["melt and quench of 2 cells with the learned potential PET-MAD, 64 runs (167 atoms): 3,317 to 6,830 s each on 4 vCPUs (AMD EPYC).", "r²SCAN relaxation, 128 runs (167 atoms): 148 to 882 s each on 16 vCPUs (AMD EPYC, Intel Xeon).", "HSE06 single point, 4 runs (167 atoms): 535 to 853 s each on 16 vCPUs (AMD EPYC, Intel Xeon)."]}